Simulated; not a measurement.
{"formula": "La3CoAl3Sn2", "space_group": "P-62m", "property": "orbital make-up of the electronic states", "method": {"name": "r²SCAN, with Löwdin's projections of the states", "program": "our DFT code", "known_error": "In our tests on 61 crystals, our DFT code and VASP agreed within 0.05 eV on a centre and 1 point on a share nine times in ten, but another choice of orbitals often changes a share by 10 to 60% of itself, and typically moves a centre by 0.1 eV, or by 0.3 for an early metal's d and 0.7 for a metal's p."}, "notes": ["Our DFT code projects the states on free atoms' orbitals, made orthogonal by Löwdin's method, and our own script averages over energy, so counts and shares are approximate.", "A shell's centre is the mean energy of the middle 80% of its filled states, over all its element's atoms, and its marks are the means around their 10% and 90% points. Its count includes its share of the bonds, so a formally empty shell has one too.", "Energies are from the Fermi level, and states are counted down to −12 eV, or −17 for La 5d, Al 3p, Sn 5s and Sn 5p. A shell may have gaps between its marks, so its centre is a mean and needn't be a level. Weight in a distant band can pull a mark far out, and the centre too.", "Densities of states are of both spins, and are converged to about 5%, except beside narrow peaks and in dips. Those at the Fermi level are averaged over about 0.1 eV, so beside a steep edge they take in its tail.", "The rest of the states lies in shells that aren't named, such as most elements' outer s, or in no orbital, as between the atoms. Most metals' empty p shells aren't projected on, so their neighbours' counts and shares take in part of that weight.", "The d shell of La is wide enough to take in part of the neighbours' states, so its weight in the filled states and at the Fermi level can be too high.", "The f shell of La is empty in the free atom, so its count is mixed in from other states, and its weight in the filled states and at the Fermi level depends much on the projection.", "These states are calculated without spin–orbit coupling, which would split Sn 5p.", "The remaining notes are on the crystal's structure and ground state.", "r²SCAN puts the magnetic metals Cr, Fe and Co too low in energy beside many of their compounds, so one that has been made can seem unstable, most of all where that element is among its competing phases.", "r²SCAN can give a metal moments that are too large, or that the real one lacks, and can choose the wrong order."], "caution": "The crystal's structure or ground state is in some doubt; see the notes after the results.", "values": {"filled_shells": {"La 5d": {"electrons_per_atom": 2.3, "centre_eV": -2.08, "lower_mark_eV": -6.1, "upper_mark_eV": -0.4}, "La 4f": {"electrons_per_atom": 0.2, "centre_eV": -1.46, "lower_mark_eV": -4.0, "upper_mark_eV": -0.4}, "Co 3d": {"electrons_per_atom": 7.8, "centre_eV": -1.79, "lower_mark_eV": -2.9, "upper_mark_eV": -0.7}, "Al 3p": {"electrons_per_atom": 2.1, "centre_eV": -2.75, "lower_mark_eV": -6.9, "upper_mark_eV": -0.7}, "Sn 5s": {"electrons_per_atom": 1.3, "centre_eV": -7.32, "lower_mark_eV": -8.2, "upper_mark_eV": -4.4}, "Sn 5p": {"electrons_per_atom": 2.8, "centre_eV": -2.04, "lower_mark_eV": -4.7, "upper_mark_eV": -0.7}}, "states_at_the_fermi_level_per_eV_per_atom": 0.41, "mean_states_per_eV_per_atom_in_ranges_from_the_fermi_level": {"−1.5 to 0 eV": 0.82, "−0.3 to 0 eV": 0.37, "0 to 0.3 eV": 0.37, "0 to 1.5 eV": 0.55}, "shares_at_the_fermi_level_percent": {"La 5d": 46, "Co 3d": 18, "Al 3p": 15, "Sn 5p": 10, "La 4f": 4, "Sn 5s": 1, "the rest": 7}, "states_at_the_fermi_level_per_eV_per_atom_of_its_element": {"La 5d": 0.57, "La 4f": 0.048, "Co 3d": 0.65, "Al 3p": 0.18, "Sn 5s": 0.012, "Sn 5p": 0.18}}, "structure": {"cell": {"a": 7.535, "c": 4.501}, "sites": [["La", "3f", 0.3832, 0, 0], ["Co", "1a", 0, 0, 0], ["Al", "3g", 0.7888, 0, 0.5], ["Sn", "2d", "1/3", "2/3", 0.5]], "relaxed_in": "r²SCAN", "starting_structure": "a calculated one from the Alexandria database"}, "ground_state": {"method": "r²SCAN", "program": "our DFT code", "energy_above_hull_meV_per_atom": 121, "magnetic_order": "antiferromagnetic"}, "notes_on_the_results": {"notes": ["Within 1.5 eV of the Fermi level the density of states, per eV and atom and averaged over about 0.1 eV, is highest (1.42) at −1.30 eV. It stays above half of that from −2.88 to −0.73 eV, which reaches beyond those 1.5 eV. Within 1.5 eV of the Fermi level it is lowest (0.34) at +0.25 eV.", "The remaining notes are on the crystal's structure and ground state.", "In its magnetic order, a distortion shifts atoms by up to 0.06 Å, which is averaged out in the structure that is given."]}, "run_times": {"this_property": ["Our DFT code, r²SCAN single point with density of states (36 atoms, 6×6×6 k-mesh, 10×10×10 k-mesh for the density of states, spin-polarised): 51 min on 16 vCPUs (AMD EPYC)."]}}